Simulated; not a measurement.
{"material": "amorphous Al₀.₆Ta₀.₄O₁.₉ on 4H-SiC", "family": "amorphous insulators on GaN and silicon carbide", "design": {"channel": "4H-SiC", "host": "Al", "guest": "Ta", "share": 0.4, "nitrogen": 0}, "what": "one periodic stack of amorphous Al₀.₆Ta₀.₄O₁.₉ and 4H-SiC(0001), with two interfaces", "formula": "Al22Ta14C120H24O80Si120", "method": "Quenched from the melt with the learned potential PET-MAD, and partly relaxed in r²SCAN with the channel's inner planes held. The barriers use this stack's line-up, HSE06 edges for the channel, and dielectric-dependent PBE0 edges for the vibrating glass. The channel is two mirrored halves, whose backs are capped with hydrogen and face each other across a gap.", "check_against_measurements": {"summary": "Barriers for holes were compared with 18 photoemission values from three groups, mostly of simple oxides on GaN. A change of insulator within one group's values was 0.63 eV off, against 1.03 eV for predicting no change, but among the metal oxides alone it was hardly better than predicting no change. Barriers for electrons failed the same check (1.6 eV off, no better than no change), and oxynitrides, the interface's own dipole and the other properties are unchecked.", "properties": {"barrier for holes": {"bar": "missed, with an error in a change of 0.63 eV, where 0.5 was allowed and predicting no change gives 1.03", "least_change_taken_as_resolved": "0.65 eV"}}, "failed": {"barrier for electrons": "an error in a change of 1.63 eV, against a bar of 0.50 and 1.60 for predicting no change"}}, "known_limit": "Against 12 measured cases on GaN and SiC, ten of this method's conduction edges were within about 0.8 eV, as often high as low. MgO's was about 3 eV too low, and that of an oxide of Al and Ti 1.5 eV too high. So a change in the barrier for electrons between insulators was no better than predicting none.", "caveats": ["By our own rule, a cell is partly crystallised if its cations' strongest Bragg peak is over half a perfect crystal's. Glassy ones have 0.15 to 0.4 of it, and some lie between.", "The hybrid's gaps of these glasses can miss those of real films by about 2 eV either way. Silica's is 9.9 eV against a measured 8.9 (Afanas'ev and Stesmans, 2000), and MgO's barriers on GaN are 2.3 eV for holes and 0.1 for electrons, against a measured 1.2 and 2.8 (Supardan and colleagues, 2019)."], "against_photoemission": "This very pair wasn't compared. In the check's Al₂O₃ on 4H-SiC, the insulator's conduction edge over the channel's valence edge is 0.82 eV below one group's measured value, and the barrier for holes is 0.71 eV above one group's measured value. This design may miss by another amount.", "quench_ps": 13.8, "partly_crystallised": false, "strongest_bragg_peak_of_the_cations": 0.224, "barriers_ev": {"electrons": 0.977, "holes": 2.374}, "r2scan_gap_at_one_k_point_ev": 2.495, "largest_force_left_ev_angstrom": 0.055, "structure_from_learned_potential": {"lattice_angstrom": [[9.228, 5.328, 0.0], [-9.228, 5.328, 0.0], [0.0, 0.0, 45.535]], "sites_fractional": [["Si", 0.0012, 0.5007, 0.6013], ["Si", 0.1691, 0.8362, 0.6031], ["Si", 0.0019, 0.0029, 0.5999], ["Si", 0.1659, 0.3313, 0.601], ["Si", 0.3319, 0.6639, 0.6039], ["Si", 0.3297, 0.1651, 0.6025], ["Si", 0.5047, 0.5035, 0.6029], ["Si", 0.673, 0.8352, 0.6024], ["Si", 0.5007, 0.0046, 0.6031], ["Si", 0.6712, 0.3393, 0.603], ["Si", 0.8355, 0.6706, 0.5993], ["Si", 0.8337, 0.1717, 0.6039], ["C", 0.1676, 0.6683, 0.5889], ["C", 0.3337, 0.0018, 0.5879], ["C", 0.1683, 0.1684, 0.5873], ["C", 0.3349, 0.4996, 0.5888], ["C", 0.5014, 0.834, 0.5907], ["C", 0.5006, 0.3328, 0.5897], ["C", 0.6676, 0.6686, 0.5869], ["C", 0.8347, 0.0053, 0.5884], ["C", 0.6682, 0.1708, 0.5891], ["C", 0.8356, 0.502, 0.5877], ["C", 0.0033, 0.8365, 0.5875], ["C", 0.0007, 0.3342, 0.5878], ["Si", 0.1669, 0.6671, 0.5471], ["Si", 0.3334, 0.0004, 0.5468], ["Si", 0.1672, 0.1671, 0.5461], ["Si", 0.3338, 0.5002, 0.547], ["Si", 0.4999, 0.8332, 0.5477], ["Si", 0.5001, 0.3327, 0.5473], ["Si", 0.6662, 0.6671, 0.5462], ["Si", 0.8331, 0.0012, 0.5468], ["Si", 0.6668, 0.1676, 0.5472], ["Si", 0.8336, 0.4998, 0.5463], ["Si", 0.001, 0.8339, 0.5463], ["Si", 0.9998, 0.3332, 0.5465], ["C", 0.1667, 0.5, 0.5328], ["C", 0.3333, 0.8333, 0.5328], ["C", 0.1667, 1.0, 0.5328], ["C", 0.3333, 0.3333, 0.5328], ["C", 0.5, 0.6667, 0.5328], ["C", 0.5, 0.1667, 0.5328], ["C", 0.6667, 0.5, 0.5328], ["C", 0.8333, 0.8333, 0.5328], ["C", 0.6667, 1.0, 0.5328], ["C", 0.8333, 0.3333, 0.5328], ["C", 0.0, 0.6667, 0.5328], ["C", 0.0, 0.1667, 0.5328], ["Si", 0.1667, 0.5, 0.4912], ["Si", 0.3333, 0.8333, 0.4912], ["Si", 0.1667, 1.0, 0.4912], ["Si", 0.3333, 0.3333, 0.4912], ["Si", 0.5, 0.6667, 0.4912], ["Si", 0.5, 0.1667, 0.4912], ["Si", 0.6667, 0.5, 0.4912], ["Si", 0.8333, 0.8333, 0.4912], ["Si", 0.6667, 1.0, 0.4912], ["Si", 0.8333, 0.3333, 0.4912], ["Si", 0.0, 0.6667, 0.4912], ["Si", 0.0, 0.1667, 0.4912], ["C", 0.1667, 0.6667, 0.4774], ["C", 0.3333, 0.0, 0.4774], ["C", 0.1667, 0.1667, 0.4774], ["C", 0.3333, 0.5, 0.4774], ["C", 0.5, 0.8333, 0.4774], ["C", 0.5, 0.3333, 0.4774], ["C", 0.6667, 0.6667, 0.4774], ["C", 0.8333, 0.0, 0.4774], ["C", 0.6667, 0.1667, 0.4774], ["C", 0.8333, 0.5, 0.4774], ["C", 0.0, 0.8333, 0.4774], ["C", 0.0, 0.3333, 0.4774], ["Si", 0.1667, 0.6667, 0.4359], ["Si", 0.3333, 0.0, 0.4359], ["Si", 0.1667, 0.1667, 0.4359], ["Si", 0.3333, 0.5, 0.4359], ["Si", 0.5, 0.8333, 0.4359], ["Si", 0.5, 0.3333, 0.4359], ["Si", 0.6667, 0.6667, 0.4359], ["Si", 0.8333, 0.0, 0.4359], ["Si", 0.6667, 0.1667, 0.4359], ["Si", 0.8333, 0.5, 0.4359], ["Si", 0.0, 0.8333, 0.4359], ["Si", 0.0, 0.3333, 0.4359], ["C", 1.0, 0.5, 0.4222], ["C", 0.1667, 0.8333, 0.4222], ["C", 0.0, 0.0, 0.4222], ["C", 0.1667, 0.3333, 0.4222], ["C", 0.3333, 0.6667, 0.4222], ["C", 0.3333, 0.1667, 0.4222], ["C", 0.5, 0.5, 0.4222], ["C", 0.6667, 0.8333, 0.4222], ["C", 0.5, 1.0, 0.4222], ["C", 0.6667, 0.3333, 0.4222], ["C", 0.8333, 0.6667, 0.4222], ["C", 0.8333, 0.1667, 0.4222], ["Si", 1.0, 0.5, 0.3806], ["Si", 0.1667, 0.8333, 0.3806], ["Si", 0.0, 0.0, 0.3806], ["Si", 0.1667, 0.3333, 0.3806], ["Si", 0.3333, 0.6667, 0.3806], ["Si", 0.3333, 0.1667, 0.3806], ["Si", 0.5, 0.5, 0.3806], ["Si", 0.6667, 0.8333, 0.3806], ["Si", 0.5, 1.0, 0.3806], ["Si", 0.6667, 0.3333, 0.3806], ["Si", 0.8333, 0.6667, 0.3806], ["Si", 0.8333, 0.1667, 0.3806], ["C", 0.1667, 0.6667, 0.3668], ["C", 0.3333, 0.0, 0.3668], ["C", 0.1667, 0.1667, 0.3668], ["C", 0.3333, 0.5, 0.3668], ["C", 0.5, 0.8333, 0.3668], ["C", 0.5, 0.3333, 0.3668], ["C", 0.6667, 0.6667, 0.3668], ["C", 0.8333, 0.0, 0.3668], ["C", 0.6667, 0.1667, 0.3668], ["C", 0.8333, 0.5, 0.3668], ["C", 0.0, 0.8333, 0.3668], ["C", 0.0, 0.3333, 0.3668], ["H", 0.1667, 0.6667, 0.3433], ["H", 0.3333, 0.0, 0.3433], ["H", 0.1667, 0.1667, 0.3433], ["H", 0.3333, 0.5, 0.3433], ["H", 0.5, 0.8333, 0.3433], ["H", 0.5, 0.3333, 0.3433], ["H", 0.6667, 0.6667, 0.3433], ["H", 0.8333, 0.0, 0.3433], ["H", 0.6667, 0.1667, 0.3433], ["H", 0.8333, 0.5, 0.3433], ["H", 0.0, 0.8333, 0.3433], ["H", 0.0, 0.3333, 0.3433], ["Si", 0.0022, 0.5061, 0.0022], ["Si", 0.1646, 0.8437, 0.9984], ["Si", 0.9987, 0.0065, 0.0003], ["Si", 0.1654, 0.3415, 0.0004], ["Si", 0.3348, 0.6755, 0.9977], ["Si", 0.3342, 0.1696, 0.0014], ["Si", 0.4905, 0.4994, 0.9972], ["Si", 0.6682, 0.839, 0.9994], ["Si", 0.5025, 0.0085, 0.0007], ["Si", 0.6692, 0.3387, 0.0022], ["Si", 0.8276, 0.6676, 0.0008], ["Si", 0.8337, 0.1714, 0.0015], ["C", 0.1686, 0.6761, 0.0125], ["C", 0.3328, 0.0025, 0.0142], ["C", 0.1668, 0.1714, 0.0138], ["C", 0.3325, 0.5078, 0.0135], ["C", 0.5008, 0.8392, 0.0128], ["C", 0.5003, 0.3381, 0.0132], ["C", 0.6603, 0.6666, 0.0125], ["C", 0.8342, 0.0047, 0.0146], ["C", 0.668, 0.1721, 0.0151], ["C", 0.8344, 0.5052, 0.0151], ["C", 0.9961, 0.8371, 0.0131], ["C", 0.999, 0.3382, 0.0147], ["Si", 0.1678, 0.6689, 0.0547], ["Si", 0.333, 0.9998, 0.0554], ["Si", 0.1665, 0.1674, 0.0553], ["Si", 0.3338, 0.5021, 0.0548], ["Si", 0.4999, 0.8339, 0.0547], ["Si", 0.4999, 0.3346, 0.0551], ["Si", 0.6647, 0.6662, 0.0546], ["Si", 0.8336, 0.0005, 0.0556], ["Si", 0.6668, 0.1673, 0.0559], ["Si", 0.8335, 0.5008, 0.056], ["Si", 0.9993, 0.834, 0.055], ["Si", 0.9999, 0.3341, 0.0557], ["C", 0.1667, 0.5, 0.069], ["C", 0.3333, 0.8333, 0.069], ["C", 0.1667, 1.0, 0.069], ["C", 0.3333, 0.3333, 0.069], ["C", 0.5, 0.6667, 0.069], ["C", 0.5, 0.1667, 0.069], ["C", 0.6667, 0.5, 0.069], ["C", 0.8333, 0.8333, 0.069], ["C", 0.6667, 1.0, 0.069], ["C", 0.8333, 0.3333, 0.069], ["C", 0.0, 0.6667, 0.069], ["C", 0.0, 0.1667, 0.069], ["Si", 0.1667, 0.5, 0.1106], ["Si", 0.3333, 0.8333, 0.1106], ["Si", 0.1667, 1.0, 0.1106], ["Si", 0.3333, 0.3333, 0.1106], ["Si", 0.5, 0.6667, 0.1106], ["Si", 0.5, 0.1667, 0.1106], ["Si", 0.6667, 0.5, 0.1106], ["Si", 0.8333, 0.8333, 0.1106], ["Si", 0.6667, 1.0, 0.1106], ["Si", 0.8333, 0.3333, 0.1106], ["Si", 0.0, 0.6667, 0.1106], ["Si", 0.0, 0.1667, 0.1106], ["C", 0.1667, 0.6667, 0.1244], ["C", 0.3333, 0.0, 0.1244], ["C", 0.1667, 0.1667, 0.1244], ["C", 0.3333, 0.5, 0.1244], ["C", 0.5, 0.8333, 0.1244], ["C", 0.5, 0.3333, 0.1244], ["C", 0.6667, 0.6667, 0.1244], ["C", 0.8333, 0.0, 0.1244], ["C", 0.6667, 0.1667, 0.1244], ["C", 0.8333, 0.5, 0.1244], ["C", 0.0, 0.8333, 0.1244], ["C", 0.0, 0.3333, 0.1244], ["Si", 0.1667, 0.6667, 0.1659], ["Si", 0.3333, 0.0, 0.1659], ["Si", 0.1667, 0.1667, 0.1659], ["Si", 0.3333, 0.5, 0.1659], ["Si", 0.5, 0.8333, 0.1659], ["Si", 0.5, 0.3333, 0.1659], ["Si", 0.6667, 0.6667, 0.1659], ["Si", 0.8333, 0.0, 0.1659], ["Si", 0.6667, 0.1667, 0.1659], ["Si", 0.8333, 0.5, 0.1659], ["Si", 0.0, 0.8333, 0.1659], ["Si", 0.0, 0.3333, 0.1659], ["C", 1.0, 0.5, 0.1796], ["C", 0.1667, 0.8333, 0.1796], ["C", 0.0, 0.0, 0.1796], ["C", 0.1667, 0.3333, 0.1796], ["C", 0.3333, 0.6667, 0.1796], ["C", 0.3333, 0.1667, 0.1796], ["C", 0.5, 0.5, 0.1796], ["C", 0.6667, 0.8333, 0.1796], ["C", 0.5, 1.0, 0.1796], ["C", 0.6667, 0.3333, 0.1796], ["C", 0.8333, 0.6667, 0.1796], ["C", 0.8333, 0.1667, 0.1796], ["Si", 1.0, 0.5, 0.2212], ["Si", 0.1667, 0.8333, 0.2212], ["Si", 0.0, 0.0, 0.2212], ["Si", 0.1667, 0.3333, 0.2212], ["Si", 0.3333, 0.6667, 0.2212], ["Si", 0.3333, 0.1667, 0.2212], ["Si", 0.5, 0.5, 0.2212], ["Si", 0.6667, 0.8333, 0.2212], ["Si", 0.5, 1.0, 0.2212], ["Si", 0.6667, 0.3333, 0.2212], ["Si", 0.8333, 0.6667, 0.2212], ["Si", 0.8333, 0.1667, 0.2212], ["C", 0.1667, 0.6667, 0.235], ["C", 0.3333, 0.0, 0.235], ["C", 0.1667, 0.1667, 0.235], ["C", 0.3333, 0.5, 0.235], ["C", 0.5, 0.8333, 0.235], ["C", 0.5, 0.3333, 0.235], ["C", 0.6667, 0.6667, 0.235], ["C", 0.8333, 0.0, 0.235], ["C", 0.6667, 0.1667, 0.235], ["C", 0.8333, 0.5, 0.235], ["C", 0.0, 0.8333, 0.235], ["C", 0.0, 0.3333, 0.235], ["H", 0.1667, 0.6667, 0.2585], ["H", 0.3333, 0.0, 0.2585], ["H", 0.1667, 0.1667, 0.2585], ["H", 0.3333, 0.5, 0.2585], ["H", 0.5, 0.8333, 0.2585], ["H", 0.5, 0.3333, 0.2585], ["H", 0.6667, 0.6667, 0.2585], ["H", 0.8333, 0.0, 0.2585], ["H", 0.6667, 0.1667, 0.2585], ["H", 0.8333, 0.5, 0.2585], ["H", 0.0, 0.8333, 0.2585], ["H", 0.0, 0.3333, 0.2585], ["Al", 0.3346, 0.003, 0.6543], ["O", 0.7793, 0.6683, 0.6841], ["O", 0.386, 0.5239, 0.8074], ["O", 0.4688, 0.5953, 0.697], ["Al", 0.4317, 0.252, 0.7624], ["O", 0.9049, 0.1728, 0.7117], ["Ta", 0.3335, 0.5008, 0.7655], ["Al", 0.899, 0.0098, 0.7194], ["Al", 0.8366, 0.339, 0.6583], ["O", 0.025, 0.7603, 0.7638], ["O", 0.9974, 0.0175, 0.9628], ["O", 0.5116, 0.9572, 0.7654], ["O", 0.1548, 0.3191, 0.6378], ["O", 0.2486, 0.2786, 0.6886], ["O", 0.0982, 0.7998, 0.8524], ["O", 0.0513, 0.4596, 0.8659], ["Ta", 0.4105, 0.9972, 0.7278], ["O", 0.5138, 0.3113, 0.799], ["O", 0.3589, 0.0367, 0.6917], ["O", 0.5201, 0.0408, 0.9653], ["O", 0.66, 0.8015, 0.8568], ["O", 0.0867, 0.4477, 0.6882], ["O", 0.3013, 0.1452, 0.6393], ["O", 0.1819, 0.8511, 0.6388], ["O", 0.4075, 0.3875, 0.7429], ["O", 0.5127, 0.1715, 0.9112], ["Al", 0.6682, 0.3723, 0.7155], ["O", 0.5704, 0.529, 0.8354], ["Ta", 0.0084, 0.1497, 0.7894], ["O", 0.0718, 0.9881, 0.8011], ["O", 0.8355, 0.5443, 0.8596], ["O", 0.0091, 0.9982, 0.6876], ["O", 0.1604, 0.352, 0.9656], ["Ta", 0.9918, 0.3625, 0.7235], ["Al", 0.4117, 0.407, 0.7016], ["O", 0.3379, 0.6892, 0.9619], ["Al", 0.6555, 0.9233, 0.7771], ["O", 0.2816, 0.8917, 0.8069], ["Ta", 0.1789, 0.0471, 0.9387], ["O", 0.7995, 0.3599, 0.9176], ["O", 0.3074, 0.6339, 0.6391], ["Al", 0.9104, 0.2793, 0.8461], ["O", 0.221, 0.2252, 0.9229], ["Al", 0.8622, 0.5864, 0.7617], ["O", 0.4389, 0.9805, 0.8616], ["O", 0.5339, 0.8125, 0.8065], ["O", 0.5001, 0.8957, 0.7079], ["Al", 0.385, 0.8054, 0.8729], ["O", 0.0169, 0.0382, 0.7498], ["O", 0.2492, 0.8154, 0.7327], ["Al", 0.1071, 0.9531, 0.7644], ["Al", 0.1718, 0.941, 0.8247], ["Al", 0.2384, 0.4947, 0.8731], ["O", 0.7103, 0.0571, 0.9207], ["Al", 0.8244, 0.0063, 0.9456], ["O", 0.0008, 0.513, 0.9655], ["Ta", 0.5722, 0.775, 0.7148], ["O", 0.6887, 0.8563, 0.9644], ["O", 0.0004, 0.4818, 0.6382], ["O", 0.9753, 0.5148, 0.7477], ["O", 0.4928, 0.6732, 0.7529], ["O", 0.2671, 0.1125, 0.8436], ["Al", 0.2974, 0.3968, 0.9399], ["O", 0.8339, 0.6745, 0.6351], ["Al", 0.3494, 0.6943, 0.9241], ["Al", 0.5218, 0.6756, 0.8315], ["O", 0.7301, 0.8988, 0.7442], ["Ta", 0.0215, 0.6333, 0.874], ["O", 0.8282, 0.1626, 0.9655], ["O", 0.5042, 0.8236, 0.9023], ["O", 0.8553, 0.9374, 0.9111], ["O", 0.2524, 0.28, 0.79], ["O", 0.7062, 0.8395, 0.6377], ["Ta", 0.3733, 0.3447, 0.8265], ["O", 0.7741, 0.309, 0.8319], ["O", 0.8094, 0.356, 0.697], ["O", 0.9854, 0.2717, 0.7639], ["O", 0.5637, 0.3953, 0.6884], ["O", 0.9677, 0.6617, 0.9123], ["O", 0.5161, 0.298, 0.8572], ["O", 0.809, 0.5485, 0.7985], ["O", 0.831, 0.1919, 0.6395], ["Ta", 0.3942, 0.1155, 0.875], ["O", 0.4901, 0.0192, 0.6383], ["Ta", 0.8674, 0.5244, 0.9417], ["O", 0.2328, 0.0005, 0.9028], ["Al", 0.1495, 0.157, 0.6616], ["O", 0.6899, 0.3451, 0.9658], ["O", 0.279, 0.3679, 0.8586], ["Ta", 0.6503, 0.1782, 0.9368], ["O", 0.527, 0.5091, 0.6379], ["O", 0.459, 0.4766, 0.9619], ["O", 0.0099, 0.0079, 0.636], ["O", 0.5452, 0.2163, 0.7371], ["O", 0.7481, 0.8889, 0.6927], ["Al", 0.3856, 0.8288, 0.7918], ["Al", 0.6694, 0.518, 0.659], ["O", 0.8178, 0.6421, 0.9648], ["Ta", 0.8517, 0.8415, 0.6634], ["O", 0.8158, 0.1176, 0.8667], ["Al", 0.1624, 0.4809, 0.654], ["O", 0.1588, 0.8768, 0.9632], ["O", 0.814, 0.0254, 0.7968], ["O", 0.0287, 0.2562, 0.8239], ["O", 0.3294, 0.1592, 0.9654], ["O", 0.7018, 0.3724, 0.64], ["O", 0.296, 0.0634, 0.7559], ["O", 0.3642, 0.6559, 0.8533], ["O", 0.2296, 0.7096, 0.896], ["Al", 0.1381, 0.6783, 0.7559], ["O", 0.1958, 0.4608, 0.7371], ["Ta", 0.6942, 0.4288, 0.8276], ["Ta", 0.7207, 0.9413, 0.8856], ["O", 0.2565, 0.651, 0.7787], ["O", 0.2972, 0.5148, 0.9117], ["O", 0.7168, 0.5115, 0.74]]}, "structure_after_r2scan": {"lattice_angstrom": [[9.228, 5.328, 0.0], [-9.228, 5.328, 0.0], [0.0, 0.0, 45.535]], "sites_fractional": [["Si", 0.001, 0.4995, 0.6011], ["Si", 0.1683, 0.8335, 0.6027], ["Si", 0.9986, 0.0003, 0.6013], ["Si", 0.1678, 0.3321, 0.5994], ["Si", 0.3303, 0.6617, 0.6035], ["Si", 0.3325, 0.1624, 0.601], ["Si", 0.5014, 0.4984, 0.602], ["Si", 0.6699, 0.8338, 0.6015], ["Si", 0.5007, 0.002, 0.6024], ["Si", 0.6715, 0.3359, 0.6036], ["Si", 0.8321, 0.6663, 0.6019], ["Si", 0.8332, 0.169, 0.6031], ["C", 0.1667, 0.6666, 0.5885], ["C", 0.3332, 0.9987, 0.5872], ["C", 0.167, 0.165, 0.5876], ["C", 0.3352, 0.4992, 0.5879], ["C", 0.4993, 0.8316, 0.59], ["C", 0.5015, 0.3304, 0.5891], ["C", 0.6667, 0.6657, 0.5876], ["C", 0.8345, 0.0032, 0.5881], ["C", 0.668, 0.1687, 0.5888], ["C", 0.8348, 0.501, 0.5885], ["C", 0.9997, 0.8332, 0.589], ["C", 0.001, 0.3332, 0.5875], ["Si", 0.1668, 0.6668, 0.5469], ["Si", 0.3334, 0.9997, 0.5464], ["Si", 0.1666, 0.166, 0.5461], ["Si", 0.3341, 0.5005, 0.5466], ["Si", 0.4993, 0.8325, 0.5475], ["Si", 0.5007, 0.3322, 0.547], ["Si", 0.6665, 0.6664, 0.5466], ["Si", 0.8335, 0.001, 0.5467], ["Si", 0.6668, 0.1673, 0.5471], ["Si", 0.8334, 0.5001, 0.5468], ["Si", 0.9997, 0.833, 0.5469], ["Si", 0.9998, 0.3331, 0.5464], ["C", 0.1667, 0.5, 0.5328], ["C", 0.3333, 0.8333, 0.5328], ["C", 0.1667, 1.0, 0.5328], ["C", 0.3333, 0.3333, 0.5328], ["C", 0.5, 0.6667, 0.5328], ["C", 0.5, 0.1667, 0.5328], ["C", 0.6667, 0.5, 0.5328], ["C", 0.8333, 0.8333, 0.5328], ["C", 0.6667, 1.0, 0.5328], ["C", 0.8333, 0.3333, 0.5328], ["C", 0.0, 0.6667, 0.5328], ["C", 0.0, 0.1667, 0.5328], ["Si", 0.1667, 0.5, 0.4912], ["Si", 0.3333, 0.8333, 0.4912], ["Si", 0.1667, 1.0, 0.4912], ["Si", 0.3333, 0.3333, 0.4912], ["Si", 0.5, 0.6667, 0.4912], ["Si", 0.5, 0.1667, 0.4912], ["Si", 0.6667, 0.5, 0.4912], ["Si", 0.8333, 0.8333, 0.4912], ["Si", 0.6667, 1.0, 0.4912], ["Si", 0.8333, 0.3333, 0.4912], ["Si", 0.0, 0.6667, 0.4912], ["Si", 0.0, 0.1667, 0.4912], ["C", 0.1667, 0.6667, 0.4774], ["C", 0.3333, 0.0, 0.4774], ["C", 0.1667, 0.1667, 0.4774], ["C", 0.3333, 0.5, 0.4774], ["C", 0.5, 0.8333, 0.4774], ["C", 0.5, 0.3333, 0.4774], ["C", 0.6667, 0.6667, 0.4774], ["C", 0.8333, 0.0, 0.4774], ["C", 0.6667, 0.1667, 0.4774], ["C", 0.8333, 0.5, 0.4774], ["C", 0.0, 0.8333, 0.4774], ["C", 0.0, 0.3333, 0.4774], ["Si", 0.1667, 0.6667, 0.4359], ["Si", 0.3333, 0.0, 0.4359], ["Si", 0.1667, 0.1667, 0.4359], ["Si", 0.3333, 0.5, 0.4359], ["Si", 0.5, 0.8333, 0.4359], ["Si", 0.5, 0.3333, 0.4359], ["Si", 0.6667, 0.6667, 0.4359], ["Si", 0.8333, 0.0, 0.4359], ["Si", 0.6667, 0.1667, 0.4359], ["Si", 0.8333, 0.5, 0.4359], ["Si", 0.0, 0.8333, 0.4359], ["Si", 0.0, 0.3333, 0.4359], ["C", 1.0, 0.5, 0.4222], ["C", 0.1667, 0.8333, 0.4222], ["C", 0.0, 0.0, 0.4222], ["C", 0.1667, 0.3333, 0.4222], ["C", 0.3333, 0.6667, 0.4222], ["C", 0.3333, 0.1667, 0.4222], ["C", 0.5, 0.5, 0.4222], ["C", 0.6667, 0.8333, 0.4222], ["C", 0.5, 1.0, 0.4222], ["C", 0.6667, 0.3333, 0.4222], ["C", 0.8333, 0.6667, 0.4222], ["C", 0.8333, 0.1667, 0.4222], ["Si", 1.0, 0.5, 0.3806], ["Si", 0.1667, 0.8333, 0.3806], ["Si", 0.0, 0.0, 0.3806], ["Si", 0.1667, 0.3333, 0.3806], ["Si", 0.3333, 0.6667, 0.3806], ["Si", 0.3333, 0.1667, 0.3806], ["Si", 0.5, 0.5, 0.3806], ["Si", 0.6667, 0.8333, 0.3806], ["Si", 0.5, 1.0, 0.3806], ["Si", 0.6667, 0.3333, 0.3806], ["Si", 0.8333, 0.6667, 0.3806], ["Si", 0.8333, 0.1667, 0.3806], ["C", 0.1667, 0.6667, 0.3668], ["C", 0.3333, 0.0, 0.3668], ["C", 0.1667, 0.1667, 0.3668], ["C", 0.3333, 0.5, 0.3668], ["C", 0.5, 0.8333, 0.3668], ["C", 0.5, 0.3333, 0.3668], ["C", 0.6667, 0.6667, 0.3668], ["C", 0.8333, 0.0, 0.3668], ["C", 0.6667, 0.1667, 0.3668], ["C", 0.8333, 0.5, 0.3668], ["C", 0.0, 0.8333, 0.3668], ["C", 0.0, 0.3333, 0.3668], ["H", 0.1667, 0.6667, 0.3433], ["H", 0.3333, 0.0, 0.3433], ["H", 0.1667, 0.1667, 0.3433], ["H", 0.3333, 0.5, 0.3433], ["H", 0.5, 0.8333, 0.3433], ["H", 0.5, 0.3333, 0.3433], ["H", 0.6667, 0.6667, 0.3433], ["H", 0.8333, 0.0, 0.3433], ["H", 0.6667, 0.1667, 0.3433], ["H", 0.8333, 0.5, 0.3433], ["H", 0.0, 0.8333, 0.3433], ["H", 0.0, 0.3333, 0.3433], ["Si", 0.002, 0.5015, 0.0019], ["Si", 0.1645, 0.8375, 0.999], ["Si", 0.9978, 0.0007, 0.0004], ["Si", 0.1647, 0.3351, 1.0], ["Si", 0.3337, 0.6689, 0.9974], ["Si", 0.3328, 0.1638, 0.0013], ["Si", 0.49, 0.4934, 0.9971], ["Si", 0.6666, 0.8327, 0.9993], ["Si", 0.5014, 0.0031, 0.0004], ["Si", 0.6677, 0.3328, 0.0017], ["Si", 0.8272, 0.6626, 0.0003], ["Si", 0.8326, 0.1653, 0.0008], ["C", 0.1682, 0.6708, 0.0125], ["C", 0.3327, 0.9983, 0.0142], ["C", 0.1659, 0.1665, 0.0136], ["C", 0.3315, 0.5022, 0.0131], ["C", 0.4996, 0.834, 0.0125], ["C", 0.4995, 0.3328, 0.013], ["C", 0.66, 0.6617, 0.0123], ["C", 0.8332, 0.9997, 0.0143], ["C", 0.6676, 0.1673, 0.0147], ["C", 0.8336, 0.5002, 0.0147], ["C", 0.9954, 0.832, 0.0131], ["C", 0.9982, 0.3331, 0.014], ["Si", 0.1677, 0.668, 0.0548], ["Si", 0.3331, 0.9992, 0.0554], ["Si", 0.1663, 0.1665, 0.0552], ["Si", 0.3336, 0.5011, 0.0546], ["Si", 0.4996, 0.8329, 0.0546], ["Si", 0.4998, 0.3336, 0.055], ["Si", 0.6646, 0.6652, 0.0545], ["Si", 0.8335, 0.9998, 0.0554], ["Si", 0.6669, 0.1666, 0.0557], ["Si", 0.8333, 0.4999, 0.0558], ["Si", 0.9989, 0.833, 0.055], ["Si", 0.9996, 0.3331, 0.0555], ["C", 0.1667, 0.5, 0.069], ["C", 0.3333, 0.8333, 0.069], ["C", 0.1667, 1.0, 0.069], ["C", 0.3333, 0.3333, 0.069], ["C", 0.5, 0.6667, 0.069], ["C", 0.5, 0.1667, 0.069], ["C", 0.6667, 0.5, 0.069], ["C", 0.8333, 0.8333, 0.069], ["C", 0.6667, 1.0, 0.069], ["C", 0.8333, 0.3333, 0.069], ["C", 0.0, 0.6667, 0.069], ["C", 0.0, 0.1667, 0.069], ["Si", 0.1667, 0.5, 0.1106], ["Si", 0.3333, 0.8333, 0.1106], ["Si", 0.1667, 1.0, 0.1106], ["Si", 0.3333, 0.3333, 0.1106], ["Si", 0.5, 0.6667, 0.1106], ["Si", 0.5, 0.1667, 0.1106], ["Si", 0.6667, 0.5, 0.1106], ["Si", 0.8333, 0.8333, 0.1106], ["Si", 0.6667, 1.0, 0.1106], ["Si", 0.8333, 0.3333, 0.1106], ["Si", 0.0, 0.6667, 0.1106], ["Si", 0.0, 0.1667, 0.1106], ["C", 0.1667, 0.6667, 0.1244], ["C", 0.3333, 0.0, 0.1244], ["C", 0.1667, 0.1667, 0.1244], ["C", 0.3333, 0.5, 0.1244], ["C", 0.5, 0.8333, 0.1244], ["C", 0.5, 0.3333, 0.1244], ["C", 0.6667, 0.6667, 0.1244], ["C", 0.8333, 0.0, 0.1244], ["C", 0.6667, 0.1667, 0.1244], ["C", 0.8333, 0.5, 0.1244], ["C", 0.0, 0.8333, 0.1244], ["C", 0.0, 0.3333, 0.1244], ["Si", 0.1667, 0.6667, 0.1659], ["Si", 0.3333, 0.0, 0.1659], ["Si", 0.1667, 0.1667, 0.1659], ["Si", 0.3333, 0.5, 0.1659], ["Si", 0.5, 0.8333, 0.1659], ["Si", 0.5, 0.3333, 0.1659], ["Si", 0.6667, 0.6667, 0.1659], ["Si", 0.8333, 0.0, 0.1659], ["Si", 0.6667, 0.1667, 0.1659], ["Si", 0.8333, 0.5, 0.1659], ["Si", 0.0, 0.8333, 0.1659], ["Si", 0.0, 0.3333, 0.1659], ["C", 1.0, 0.5, 0.1796], ["C", 0.1667, 0.8333, 0.1796], ["C", 0.0, 0.0, 0.1796], ["C", 0.1667, 0.3333, 0.1796], ["C", 0.3333, 0.6667, 0.1796], ["C", 0.3333, 0.1667, 0.1796], ["C", 0.5, 0.5, 0.1796], ["C", 0.6667, 0.8333, 0.1796], ["C", 0.5, 1.0, 0.1796], ["C", 0.6667, 0.3333, 0.1796], ["C", 0.8333, 0.6667, 0.1796], ["C", 0.8333, 0.1667, 0.1796], ["Si", 1.0, 0.5, 0.2212], ["Si", 0.1667, 0.8333, 0.2212], ["Si", 0.0, 0.0, 0.2212], ["Si", 0.1667, 0.3333, 0.2212], ["Si", 0.3333, 0.6667, 0.2212], ["Si", 0.3333, 0.1667, 0.2212], ["Si", 0.5, 0.5, 0.2212], ["Si", 0.6667, 0.8333, 0.2212], ["Si", 0.5, 1.0, 0.2212], ["Si", 0.6667, 0.3333, 0.2212], ["Si", 0.8333, 0.6667, 0.2212], ["Si", 0.8333, 0.1667, 0.2212], ["C", 0.1667, 0.6667, 0.235], ["C", 0.3333, 0.0, 0.235], ["C", 0.1667, 0.1667, 0.235], ["C", 0.3333, 0.5, 0.235], ["C", 0.5, 0.8333, 0.235], ["C", 0.5, 0.3333, 0.235], ["C", 0.6667, 0.6667, 0.235], ["C", 0.8333, 0.0, 0.235], ["C", 0.6667, 0.1667, 0.235], ["C", 0.8333, 0.5, 0.235], ["C", 0.0, 0.8333, 0.235], ["C", 0.0, 0.3333, 0.235], ["H", 0.1667, 0.6667, 0.2585], ["H", 0.3333, 0.0, 0.2585], ["H", 0.1667, 0.1667, 0.2585], ["H", 0.3333, 0.5, 0.2585], ["H", 0.5, 0.8333, 0.2585], ["H", 0.5, 0.3333, 0.2585], ["H", 0.6667, 0.6667, 0.2585], ["H", 0.8333, 0.0, 0.2585], ["H", 0.6667, 0.1667, 0.2585], ["H", 0.8333, 0.5, 0.2585], ["H", 0.0, 0.8333, 0.2585], ["H", 0.0, 0.3333, 0.2585], ["Al", 0.3349, 0.9926, 0.6541], ["O", 0.6942, 0.6462, 0.6849], ["O", 0.3674, 0.4682, 0.8037], ["O", 0.416, 0.5342, 0.6945], ["Al", 0.4014, 0.1991, 0.7642], ["O", 0.8896, 0.1316, 0.7222], ["Ta", 0.2973, 0.4543, 0.7636], ["Al", 0.8774, 0.9576, 0.7218], ["Al", 0.8466, 0.3311, 0.6596], ["O", 0.0166, 0.7048, 0.7613], ["O", 0.9947, 0.0065, 0.9624], ["O", 0.5024, 0.911, 0.7638], ["O", 0.1661, 0.3231, 0.6364], ["O", 0.2165, 0.2276, 0.6891], ["O", 0.0878, 0.751, 0.8511], ["O", 0.0463, 0.4174, 0.8648], ["Ta", 0.3996, 0.948, 0.7273], ["O", 0.5135, 0.2712, 0.7985], ["O", 0.3597, 0.0042, 0.6916], ["O", 0.5183, 0.032, 0.9648], ["O", 0.6513, 0.7673, 0.8563], ["O", 0.0393, 0.3813, 0.6826], ["O", 0.3069, 0.1414, 0.638], ["O", 0.182, 0.8467, 0.6381], ["O", 0.3686, 0.3323, 0.7427], ["O", 0.5171, 0.1528, 0.9101], ["Al", 0.6455, 0.3288, 0.7161], ["O", 0.5622, 0.4916, 0.8334], ["Ta", 0.0183, 0.1046, 0.7883], ["O", 0.0567, 0.9308, 0.8008], ["O", 0.8254, 0.4989, 0.8593], ["O", 0.972, 0.9157, 0.6935], ["O", 0.1595, 0.337, 0.9649], ["Ta", 0.9811, 0.3285, 0.7225], ["Al", 0.3815, 0.3566, 0.7024], ["O", 0.3342, 0.6754, 0.9614], ["Al", 0.6483, 0.8776, 0.7736], ["O", 0.2868, 0.8565, 0.8084], ["Ta", 0.1744, 0.0294, 0.9391], ["O", 0.8053, 0.3445, 0.918], ["O", 0.3027, 0.6289, 0.6386], ["Al", 0.9093, 0.2404, 0.8448], ["O", 0.2199, 0.2054, 0.9215], ["Al", 0.8478, 0.5415, 0.7612], ["O", 0.4339, 0.9449, 0.8626], ["O", 0.5327, 0.7661, 0.8034], ["O", 0.4824, 0.8359, 0.7081], ["Al", 0.3775, 0.7663, 0.8717], ["O", 0.0072, 0.9881, 0.7505], ["O", 0.2337, 0.7708, 0.7303], ["Al", 0.0933, 0.8944, 0.7634], ["Al", 0.1678, 0.8975, 0.8248], ["Al", 0.2351, 0.4575, 0.873], ["O", 0.706, 0.0355, 0.9195], ["Al", 0.8208, 0.9901, 0.945], ["O", 0.0024, 0.5072, 0.965], ["Ta", 0.5586, 0.7138, 0.7103], ["O", 0.6855, 0.8444, 0.9642], ["O", 0.0015, 0.4819, 0.6378], ["O", 0.9449, 0.449, 0.75], ["O", 0.4615, 0.6163, 0.7482], ["O", 0.2575, 0.0666, 0.8445], ["Al", 0.2975, 0.3736, 0.9402], ["O", 0.8215, 0.6633, 0.6386], ["Al", 0.3434, 0.665, 0.9239], ["Al", 0.516, 0.6344, 0.8303], ["O", 0.713, 0.8237, 0.7428], ["Ta", 0.0109, 0.5891, 0.8738], ["O", 0.8247, 0.15, 0.9646], ["O", 0.4974, 0.7899, 0.9015], ["O", 0.8482, 0.91, 0.9112], ["O", 0.2536, 0.2007, 0.792], ["O", 0.6987, 0.8414, 0.6365], ["Ta", 0.3689, 0.3005, 0.8266], ["O", 0.7773, 0.2728, 0.8287], ["O", 0.7942, 0.3214, 0.6981], ["O", 0.0842, 0.2784, 0.7634], ["O", 0.5405, 0.3561, 0.6888], ["O", 0.9615, 0.6367, 0.9108], ["O", 0.5075, 0.2601, 0.8558], ["O", 0.7967, 0.5123, 0.798], ["O", 0.8337, 0.1875, 0.6385], ["Ta", 0.3876, 0.079, 0.8759], ["O", 0.4903, 0.0152, 0.6374], ["Ta", 0.863, 0.5108, 0.9422], ["O", 0.2301, 0.9743, 0.904], ["Al", 0.164, 0.1671, 0.6546], ["O", 0.6882, 0.3354, 0.965], ["O", 0.2732, 0.3303, 0.8578], ["Ta", 0.6547, 0.1632, 0.9364], ["O", 0.5098, 0.4893, 0.637], ["O", 0.4594, 0.4661, 0.9617], ["O", 0.0051, 0.0102, 0.6384], ["O", 0.5248, 0.1758, 0.7379], ["O", 0.7313, 0.8902, 0.6914], ["Al", 0.3793, 0.7861, 0.7912], ["Al", 0.6392, 0.4901, 0.6602], ["O", 0.8191, 0.6363, 0.9642], ["Ta", 0.8285, 0.8276, 0.6647], ["O", 0.8076, 0.0799, 0.8652], ["Al", 0.1595, 0.4753, 0.6538], ["O", 0.159, 0.866, 0.9636], ["O", 0.8169, 0.0132, 0.7868], ["O", 0.0209, 0.2027, 0.8228], ["O", 0.3251, 0.1509, 0.9651], ["O", 0.7003, 0.3647, 0.6409], ["O", 0.281, 0.008, 0.7557], ["O", 0.3589, 0.6172, 0.8518], ["O", 0.2226, 0.6709, 0.8948], ["Al", 0.1292, 0.6156, 0.7511], ["O", 0.1808, 0.4866, 0.731], ["Ta", 0.6875, 0.3845, 0.8263], ["Ta", 0.7112, 0.9072, 0.8854], ["O", 0.2423, 0.6098, 0.7796], ["O", 0.2984, 0.4879, 0.9112], ["O", 0.7078, 0.4803, 0.7378]]}, "definitions": "The barrier for holes is the channel's valence edge less the insulator's, and that for electrons is the insulator's conduction edge less the channel's. By our own rule, the glass's valence edge passes over one filled level for every 20 anions, which in oxides usually puts it 0.2 to 0.7 eV under the highest, and with nitrogen can put it further. Its conduction edge passes over up to as many empty levels that are spread over fewer than ten atoms.", "run_times": ["r²SCAN and HSE06 on the channel's crystal (8 atoms): 8 s on 16 vCPUs (Intel Xeon).", "melt, quench and vibrations of the glass with PET-MAD, 6 runs (110 atoms): 2,132 to 2,252 s each on 4 vCPUs (AMD EPYC).", "r²SCAN relaxation of the glass in the DFT code, 6 runs (110 atoms): 205 to 323 s each on 16 vCPUs (AMD EPYC, Intel Xeon).", "levels of the glass in the DFT code, once with HSE06 and twice with dielectric-dependent PBE0, 6 runs (110 atoms): 183 to 778 s each on 16 vCPUs (AMD EPYC, Intel Xeon).", "melt and quench of the insulator on the channel with PET-MAD, 10 runs (284 atoms): 673 to 5,491 s each on 16 vCPUs (AMD EPYC, Intel Xeon).", "r²SCAN relaxation of the stack in the DFT code, 10 runs (380 atoms): 177 to 389 s each on 16 vCPUs (AMD EPYC, Intel Xeon)."]}